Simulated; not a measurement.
{"material": "amorphous Zr₀.₉Hf₀.₁O₂ on 3C-SiC", "family": "amorphous insulators on silicon, germanium and other cubic channels", "design": {"channel": "3C-SiC", "host": "Zr", "guest": "Hf", "share": 0.1, "nitrogen": 0}, "what": "one cell of amorphous Zr₀.₉Hf₀.₁O₂", "formula": "Hf3Zr30O66", "method": "Quenched from the melt with the learned potential PET-MAD, which also gave the vibrations, and relaxed with its cell in r²SCAN (our DFT code). The gap with vibrations is from one snapshot, so its difference from the gap at rest is noisy. A gap is at Γ. It passes over one filled level for every 20 anions, and up to as many empty ones that are spread over fewer than ten atoms. The optical permittivity is from r²SCAN in VASP.", "check_against_measurements": {"summary": "This method failed its check, against internal photoemission from one group on 12 channels and photoemission from seven groups on silicon. Between channels, a change in the insulator's conduction edge over the channel's valence edge was 0.68 eV off (root mean square), where 0.5 was allowed and predicting no change gives 0.70. A change of insulator was 0.69 eV off for electrons, against 0.64, and 0.87 for holes, against 0.92. Without silica, both were about twice as far off as predicting no change. Against internal photoemission, the conduction edges of insulators other than silica lay 0.5 eV too low on silicon, on average, and 0.5 eV too high on germanium. Barriers for holes were 0.7 eV too high on average, and Al₂O₃'s and HfO₂'s on silicon 0.9 to 2.3 eV too high. Nine of the alloy channels weren't compared, SiGe among them. The channel's gap, which the barrier for electrons subtracts, is unchecked, as are the density, the permittivity and the bonds.", "properties": {}}, "caveats": ["By our own rule, a cell is partly crystallised if its cations' strongest Bragg peak is over half a perfect crystal's. Glassy ones have 0.15 to 0.4 of it, and some lie between.", "The hybrid's gaps of these glasses can miss those of real films by about 2 eV either way. Silica's is 9.9 eV against a measured 8.9 (Afanas'ev and Stesmans, 2000)."], "quench_ps": 14.1, "partly_crystallised": false, "density_g_cm3": 5.783, "optical_permittivity_zz": 4.571, "gap_ev": {"r2scan": 4.314, "hse06": 5.4, "dielectric_dependent_pbe0": 5.868, "dielectric_dependent_pbe0_with_vibrations": 5.813}, "cations": {"Hf": {"anions_around": 6.0, "median_bond_angstrom": 2.085}, "Zr": {"anions_around": 6.633, "median_bond_angstrom": 2.133}}, "largest_force_left_ev_angstrom": 0.068, "structure_from_learned_potential": {"lattice_angstrom": [[10.774, 0.0, 0.0], [0.0, 10.774, 0.0], [0.0, 0.0, 10.774]], "sites_fractional": [["Hf", 0.101, 0.9711, 0.6549], ["O", 0.3039, 0.4126, 0.4864], ["O", 0.2254, 0.4135, 0.988], ["O", 0.0991, 0.5734, 0.3802], ["Zr", 0.5064, 0.045, 0.0652], ["Zr", 0.9203, 0.2608, 0.425], ["Zr", 0.5838, 0.2503, 0.884], ["Zr", 0.4298, 0.0673, 0.6038], ["O", 0.697, 0.8977, 0.6897], ["O", 0.9049, 0.0914, 0.0738], ["O", 0.2885, 0.6754, 0.4981], ["Zr", 0.8546, 0.015, 0.9218], ["O", 0.4572, 0.6071, 0.0592], ["O", 0.3542, 0.485, 0.7322], ["O", 0.8268, 0.4792, 0.4032], ["Zr", 0.5947, 0.2312, 0.2986], ["Zr", 0.4617, 0.7416, 0.5128], ["O", 0.2567, 0.6933, 0.2148], ["Zr", 0.6436, 0.5202, 0.3935], ["O", 0.1193, 0.8879, 0.4808], ["O", 0.8476, 0.8746, 0.2278], ["O", 0.8141, 0.2332, 0.5776], ["O", 0.9342, 0.7545, 0.4334], ["O", 0.4389, 0.8737, 0.3704], ["O", 0.2121, 0.955, 0.9575], ["Zr", 0.3484, 0.2994, 0.0941], ["O", 0.8131, 0.9646, 0.467], ["O", 0.0318, 0.0568, 0.8139], ["Zr", 0.7583, 0.505, 0.8096], ["Zr", 0.2074, 0.2679, 0.5564], ["Hf", 0.9768, 0.9359, 0.3536], ["O", 0.719, 0.6615, 0.7085], ["O", 0.2477, 0.7264, 0.9554], ["O", 0.6196, 0.3872, 0.7393], ["Zr", 0.9658, 0.2365, 0.7184], ["Zr", 0.9488, 0.5244, 0.2617], ["O", 0.8122, 0.1332, 0.7816], ["Zr", 0.3281, 0.8563, 0.8308], ["O", 0.3742, 0.9125, 0.1406], ["O", 0.5413, 0.5731, 0.5525], ["Zr", 0.306, 0.9977, 0.3059], ["O", 0.5959, 0.4249, 0.2411], ["O", 0.6761, 0.6291, 0.9453], ["O", 0.9872, 0.8361, 0.9719], ["O", 0.6603, 0.0943, 0.9618], ["Zr", 0.681, 0.9013, 0.3201], ["Zr", 0.1907, 0.1346, 0.8986], ["O", 0.323, 0.4093, 0.2324], ["O", 0.4372, 0.8765, 0.6434], ["O", 0.5679, 0.1265, 0.7229], ["O", 0.6269, 0.7894, 0.1781], ["O", 0.909, 0.6035, 0.9191], ["Zr", 0.1476, 0.8086, 0.0933], ["O", 0.1845, 0.1859, 0.0929], ["O", 0.1742, 0.7934, 0.7082], ["Zr", 0.616, 0.7857, 0.8306], ["Zr", 0.8143, 0.7758, 0.5852], ["O", 0.0363, 0.1192, 0.5623], ["O", 0.9635, 0.4194, 0.0972], ["O", 0.0265, 0.2534, 0.9312], ["O", 0.2698, 0.025, 0.7328], ["O", 0.7734, 0.5813, 0.1769], ["O", 0.771, 0.2385, 0.3057], ["O", 0.5774, 0.0798, 0.4784], ["O", 0.7506, 0.8575, 0.9485], ["O", 0.4667, 0.4023, 0.9551], ["Zr", 0.7176, 0.0776, 0.6164], ["O", 0.1365, 0.9328, 0.2379], ["Zr", 0.0082, 0.2297, 0.1389], ["Hf", 0.284, 0.5444, 0.3469], ["O", 0.9632, 0.6472, 0.6478], ["Zr", 0.4424, 0.7404, 0.1846], ["O", 0.4676, 0.6228, 0.3343], ["Zr", 0.6104, 0.4892, 0.0677], ["O", 0.1608, 0.2546, 0.7406], ["O", 0.7148, 0.3801, 0.9549], ["O", 0.0366, 0.3477, 0.5553], ["Zr", 0.4699, 0.4087, 0.617], ["O", 0.3933, 0.1599, 0.9433], ["O", 0.9902, 0.1189, 0.3136], ["Zr", 0.0399, 0.4428, 0.9277], ["O", 0.138, 0.5696, 0.8286], ["O", 0.4465, 0.6994, 0.812], ["O", 0.5771, 0.3526, 0.4565], ["O", 0.3882, 0.142, 0.2288], ["O", 0.6612, 0.7541, 0.4514], ["O", 0.9141, 0.408, 0.7785], ["O", 0.5446, 0.2468, 0.1034], ["Zr", 0.0264, 0.7206, 0.8154], ["O", 0.0034, 0.6832, 0.1544], ["O", 0.3798, 0.2437, 0.6443], ["Zr", 0.333, 0.5507, 0.8969], ["O", 0.2872, 0.1014, 0.4707], ["O", 0.0272, 0.3508, 0.297], ["Zr", 0.0959, 0.6982, 0.5221], ["O", 0.4915, 0.9114, 0.9157], ["O", 0.9425, 0.8727, 0.6979], ["Zr", 0.8285, 0.7314, 0.0746], ["O", 0.6127, 0.0446, 0.2261]]}, "structure_after_r2scan": {"lattice_angstrom": [[10.652, 0.073, 0.31], [0.073, 10.931, -0.052], [0.31, -0.052, 10.684]], "sites_fractional": [["Hf", 0.1031, 0.9683, 0.6582], ["O", 0.3129, 0.4023, 0.47], ["O", 0.2092, 0.4227, 0.9976], ["O", 0.1113, 0.5697, 0.381], ["Zr", 0.4927, 0.0463, 0.0693], ["Zr", 0.928, 0.2846, 0.4286], ["Zr", 0.5801, 0.2439, 0.8788], ["Zr", 0.4336, 0.0624, 0.604], ["O", 0.6962, 0.8919, 0.7063], ["O", 0.8967, 0.08, 0.0726], ["O", 0.2975, 0.6679, 0.4939], ["Zr", 0.8468, 0.005, 0.9229], ["O", 0.439, 0.6212, 0.0448], ["O", 0.3581, 0.4853, 0.7153], ["O", 0.8404, 0.4649, 0.4112], ["Zr", 0.6207, 0.2491, 0.2715], ["Zr", 0.4688, 0.7367, 0.5164], ["O", 0.2608, 0.7019, 0.2218], ["Zr", 0.6652, 0.5329, 0.374], ["O", 0.1285, 0.8954, 0.4753], ["O", 0.845, 0.8856, 0.238], ["O", 0.8212, 0.2189, 0.5747], ["O", 0.9447, 0.7573, 0.4334], ["O", 0.4443, 0.8709, 0.3729], ["O", 0.2117, 0.9533, 0.9618], ["Zr", 0.325, 0.2945, 0.0926], ["O", 0.8157, 0.957, 0.4812], ["O", 0.0276, 0.0563, 0.8194], ["Zr", 0.751, 0.5, 0.8126], ["Zr", 0.215, 0.2645, 0.563], ["Hf", 0.9743, 0.9434, 0.3568], ["O", 0.7187, 0.6563, 0.7109], ["O", 0.2276, 0.7231, 0.9385], ["O", 0.622, 0.3803, 0.7297], ["Zr", 0.9643, 0.2339, 0.7246], ["Zr", 0.9637, 0.5308, 0.2651], ["O", 0.8073, 0.133, 0.7878], ["Zr", 0.3275, 0.855, 0.8266], ["O", 0.3727, 0.9099, 0.1463], ["O", 0.5526, 0.5676, 0.5401], ["Zr", 0.2957, 0.9918, 0.3135], ["O", 0.6385, 0.4335, 0.2181], ["O", 0.6611, 0.6116, 0.9518], ["O", 0.9834, 0.8367, 0.9789], ["O", 0.6508, 0.0886, 0.9637], ["Zr", 0.6658, 0.9161, 0.3359], ["Zr", 0.1784, 0.1306, 0.9046], ["O", 0.3718, 0.4303, 0.2034], ["O", 0.4359, 0.875, 0.6423], ["O", 0.5647, 0.1215, 0.7246], ["O", 0.6306, 0.8035, 0.183], ["O", 0.9045, 0.6045, 0.9222], ["Zr", 0.1498, 0.8081, 0.0957], ["O", 0.1616, 0.1922, 0.0898], ["O", 0.1768, 0.794, 0.7032], ["Zr", 0.6145, 0.7736, 0.8437], ["Zr", 0.8173, 0.7746, 0.5918], ["O", 0.0579, 0.1234, 0.5761], ["O", 0.943, 0.4268, 0.1034], ["O", 0.0043, 0.2558, 0.9361], ["O", 0.2688, 0.0253, 0.7353], ["O", 0.7878, 0.6165, 0.2344], ["O", 0.8014, 0.2505, 0.2666], ["O", 0.5914, 0.0501, 0.4854], ["O", 0.747, 0.8457, 0.9577], ["O", 0.4445, 0.3943, 0.939], ["Zr", 0.7253, 0.067, 0.6256], ["O", 0.132, 0.938, 0.2344], ["Zr", 0.9729, 0.2336, 0.1411], ["Hf", 0.2997, 0.5382, 0.3444], ["O", 0.9698, 0.6545, 0.6486], ["Zr", 0.4483, 0.744, 0.1831], ["O", 0.4821, 0.6215, 0.324], ["Zr", 0.5613, 0.4752, 0.0598], ["O", 0.1608, 0.2589, 0.7518], ["O", 0.6972, 0.3744, 0.9505], ["O", 0.0427, 0.3482, 0.5583], ["Zr", 0.4845, 0.4027, 0.603], ["O", 0.3855, 0.1592, 0.9478], ["O", 0.9849, 0.1237, 0.3283], ["Zr", 0.0288, 0.4425, 0.9299], ["O", 0.1336, 0.5588, 0.8188], ["O", 0.4437, 0.6972, 0.8012], ["O", 0.5902, 0.3499, 0.4325], ["O", 0.3589, 0.1352, 0.2166], ["O", 0.665, 0.7592, 0.4559], ["O", 0.9114, 0.4074, 0.7777], ["O", 0.5318, 0.2569, 0.0992], ["Zr", 0.0295, 0.7171, 0.8234], ["O", 0.0114, 0.685, 0.1551], ["O", 0.3899, 0.2437, 0.6373], ["Zr", 0.3203, 0.5484, 0.8821], ["O", 0.2992, 0.0999, 0.4742], ["O", 0.0455, 0.3534, 0.2874], ["Zr", 0.1043, 0.7037, 0.518], ["O", 0.4844, 0.903, 0.9212], ["O", 0.9402, 0.8756, 0.7058], ["Zr", 0.8273, 0.7451, 0.0995], ["O", 0.6035, 0.0582, 0.2297]]}, "run_times": ["r²SCAN and HSE06 on the channel's crystal in our DFT code (8 atoms): 9 s on 16 vCPUs (AMD EPYC).", "melt, quench and vibrations of the glass with PET-MAD, 6 runs (99 atoms): 2,124 to 2,845 s each on 4 vCPUs (AMD EPYC).", "r²SCAN relaxation of the glass in our DFT code, 6 runs (99 atoms): 138 to 307 s each on 16 vCPUs (AMD EPYC).", "levels of the glass in our DFT code, once with HSE06 and twice with dielectric-dependent PBE0, 6 runs (99 atoms): 221 to 571 s each on 16 vCPUs (AMD EPYC, Intel Xeon).", "melt and quench of the insulator on the channel with PET-MAD, 10 runs (231 atoms): 583 to 1,008 s each on 16 vCPUs (AMD EPYC, Intel Xeon).", "r²SCAN relaxation of the stack in our DFT code, 10 runs (231 atoms): 74 to 255 s each on 16 vCPUs (AMD EPYC, Intel Xeon)."]}